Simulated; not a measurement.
{"formula": "YCoNi2", "space_group": "R-3m", "property": "magnetic ground state among collinear orders", "method": {"name": "r²SCAN", "program": "dft", "known_error": "On metals of V to Ni other than oxides and halides in our tests, it told rightly whether a magnet has a net moment or is an antiferromagnet in 82 of 96, made strong magnets' net moments 14% too large on average, and gave moments to 13 of 22 that have no magnetic order. Its competing phases and elements may have used any of our builds. Put on one zero, their energies agreed within 0.13 meV per atom in nine of ten, but about one magnetic run in fifty ended in another state."}, "notes": ["The moments are spins alone, and a site's is that within a sphere whose radius is about 0.4 of its atom's shortest bond.", "A label such as Y1 counts that element's sites, in the structure's order.", "Moments that are too large can reverse the polarisation's sign, as they do in iron.", "r²SCAN puts the magnetic metals Cr, Fe and Co too low in energy beside many of their compounds, so one that has been made can seem unstable, most of all where that element is among its competing phases.", "In our tests r²SCAN made most magnetic metals' net moments too large, a few by over half. A weak moment can be several times too large, and even a large one may not be real."], "caution": "Some of these results are doubtful; see the notes after them.", "values": {"magnetic_order": "ferromagnetic", "kind_of_order_is_decided_in_this_method": true, "net_moment_μB_per_formula_unit": 2.01, "magnetisation_T": 0.41, "site_moments_μB": {"Y1": -0.12, "Y2": -0.15, "Co1": 1.4, "Co2": 1.8, "Ni": 0.44}, "spin_polarisation_at_fermi_level_percent": -50, "list_of_orders": [{"order": "parallel spins", "energy_meV_per_magnetic_atom": 0}, {"order": "spins opposed in none of the Co2–Co2 pairs at 2.86 Å and half of the Co1–Co2 pairs at 4.11 Å", "energy_meV_per_magnetic_atom": 41}, {"order": "spins opposed in 1/3 of the Co2–Co2 pairs at 2.86 Å and none of the Co1–Co2 pairs at 4.11 Å", "energy_meV_per_magnetic_atom": 79}, {"order": "spins opposed in all of the Co2–Co2 pairs at 2.86 Å and half of the Co1–Co2 pairs at 4.11 Å", "energy_meV_per_magnetic_atom": 106}]}, "structure": {"cell": {"a": 4.954, "c": 24.308}, "sites": [["Y", "3a", 0, 0, 0], ["Y", "6c", 0, 0, 0.1385], ["Co", "3b", 0, 0, 0.5], ["Co", "6c", 0, 0, 0.3308], ["Ni", "18h", 0.1651, 0.8349, 0.4137]], "relaxed_in": "r²SCAN", "starting_structure": "a calculated one from the Open Quantum Materials Database"}, "ground_state": {"method": "r²SCAN", "program": "dft", "energy_above_hull_meV_per_atom": 56}, "notes_on_the_results": {"notes": ["By their coarse meshes of k-points, the list's energies can be several meV off.", "The polarisation is averaged over about 0.1 eV, and is negative since it favours the minority spin.", "This is the lowest state found from 12 collinear starts. The list's distances and energies, per Co, are from rougher runs with fewer k-points, on the structure relaxed from parallel spins. With the two compared states relaxed and with the full k-points, the best other state lies 38 meV per Co higher. The list leaves out further states, from +88 up."]}}